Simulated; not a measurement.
{"formula": "CeIr4B4", "space_group": "P4_2/n", "property": "altermagnetism and spin splitting", "method": {"name": "r²SCAN", "program": "dft", "known_error": "Its classing of a given order agreed with a second analysis for all 137 antiferromagnets in our tests, so it is as sure as the calculated order and structure."}, "notes": ["The values leave out spin–orbit coupling.", "The remaining notes are on the crystal's structure and ground state.", "A real form can lie above another if it is made at high pressure or temperature. DFT can also misrank two forms, as r²SCAN puts rutile above anatase, and hcp Co above bcc.", "r²SCAN leaves the 4f electron of trivalent Ce at the Fermi level, which can make an insulator a metal. A partly filled 4f shell has several states in r²SCAN, and a calculation can end in one that is up to 0.1 eV per atom above the lowest.", "r²SCAN can give a metal moments that are too large, or that the real one lacks, and can choose the wrong order."], "caution": "The crystal's structure or ground state is in some doubt; see the notes after the results.", "values": {"is_altermagnet": false, "largest_spin_moment_within_a_sphere_μB": 0.84}, "structure": {"origin_choice": 2, "cell": {"a": 7.688, "c": 3.95}, "sites": [["Ce", "2a", 0.25, 0.25, 0.25], ["Ir", "8g", 0.089, 0.6414, 0.1416], ["B", "8g", 0.0291, 0.9081, 0.1427]], "relaxed_in": "r²SCAN", "starting_structure": "a calculated one from the Materials Project"}, "ground_state": {"method": "r²SCAN", "program": "dft", "energy_above_hull_meV_per_atom": 9, "magnetic_order": "antiferromagnetic"}, "notes_on_the_results": {"notes": ["In the calculated order, spins are opposed in all of the Ce–Ce pairs at 3.95 Å. The real crystal's pattern can be another.", "It isn't an altermagnet, since a translation takes one spin's atoms to the other's, which makes the two spins' bands the same at every k-point. None of the orders that were searched is one.", "The remaining notes are on the crystal's structure and ground state.", "The crystal lies 9 meV per atom above another structure of this formula, one from our own calculations in space group P-1.", "In its magnetic order, a distortion strains the crystal by up to 0.3% and shifts atoms by up to 0.03 Å, which is averaged out in the structure that is given."]}}